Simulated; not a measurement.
{"material": "amorphous Ge₄₈In₁₁S₂₅Se₁₆", "family": "infrared chalcogenide glasses", "design": {"base": "Ge", "second": "Se", "second_percent": 16, "third": "In", "third_percent": 11, "fourth": "S", "fourth_percent": 25}, "nominal_atomic_percent": {"Ge": 48.0, "In": 11.0, "S": 25.0, "Se": 16.0}, "method": "One cell of this glass, which learned potentials quenched from the melt and DFT then relaxed. One cell's values scatter about the glass's. The melts were cooled under a load, which was chosen to bring six trial glasses near their measured densities. So fast a quench leaves more disorder than a real glass has, and the composition may really crystallise or unmix. The cells were relaxed in r²SCAN+rVV10 at one k-point, without spin, first by VASP and then more tightly by our DFT code, which moved this cell's atoms by up to 0.52 Å. The density, the neighbours, the spectrum and HSE06's levels are our DFT code's, of the cells as it left them. The moduli, the formation energy and any dielectric constant are VASP's, of the cells as VASP had left them. A cell counts as relaxed if no force is over 0.15 eV/Å. A learned potential proposes how the ions follow a strain or a field, and directions in which it slides are pinned. That can leave one cell's modulus a fifth too high. The moduli are Voigt's averages, an upper bound. Neighbours are counted within 0.4 Å of the sum of their covalent radii but not across four-membered rings, and their means are over the atoms. The mean bond length averages each kind of bond's median. The formation energy is from the elements' crystals and molecules, whose runs had their own cutoff and k-meshes, with no correction. The electrons' responses are plain r²SCAN's. The spectrum is our DFT code's, of independent electrons on a 2×2×2 mesh, with the empty bands raised by HSE06's shift. Tauc's line is fitted where α is 100,000 to 400,000 per cm. The index is at 1550 nm, from that spectrum alone. The index leaves out the defects' absorption, below the Tauc gap or under 0.25 eV in r²SCAN. A nearly gapless cell's index can be a fifth from the others'. In plain r²SCAN this cell's gap is 0.30 eV at Γ, but 0.08 eV on the spectrum's mesh, so a gap at Γ overstates its band gap.", "check_against_measurements": {"summary": "Against measurements on chalcogenide films and glasses, this method's mean error, and its root-mean-square error in a change, were: density 3% low and 4% (32 cases, and 1 with no value); Young's modulus 14% low and 20% (32 cases); index 7% high and 11% (18 cases); dielectric constant κ 4% high and 24% (8 cases, and 2 with no value); Tauc gap 22% low and 29% (27 cases). Over amorphous materials of all sorts, they were 1% high and 2% for 50 bond lengths, and 1% high and 13% for 53 coordination numbers. Between like materials the Tauc gap did no better than predicting no change. There were too few cases to judge dielectric constant κ. No formation energy or thermal conductivity was compared. The check didn't have our DFT code's relaxation, spectra and levels, so the errors with those are untested.", "properties": {"density": {"bar": "met", "least_change_taken_as_resolved": "10%"}, "Young's modulus": {"bar": "missed, with an error in a change of 20%, against a bar of 13% and 44% for predicting no change", "least_change_taken_as_resolved": "22%"}, "refractive index": {"bar": "missed, with an error in a change of 11%, against a bar of 3.5% and 22% for predicting no change", "least_change_taken_as_resolved": "13%"}, "mean bond length": {"bar": "missed, with an error in a change of 2.7% among films, against a bar of 2% and 22% for predicting no change", "least_change_taken_as_resolved": "4%"}, "mean coordination number": {"bar": "missed, with an error in a change of 13% (15% among films), against a bar of 10% and 69% for predicting no change", "least_change_taken_as_resolved": "17%"}}, "failed": {"Tauc gap, between like materials": "an error in a change of 29%, against a bar of 9% and 24% for predicting no change"}}, "atoms_in_the_cell": {"Ge": 49, "In": 12, "S": 25, "Se": 16}, "density_g_per_cm3": 4.724, "youngs_modulus_gpa": null, "mean_coordination": 3.451, "mean_bond_length_angstrom": 2.502, "formation_energy_ev_per_atom": -0.174, "refractive_index": null, "tauc_gap_ev": null, "bulk_modulus_gpa": null, "shear_modulus_gpa": null, "hse06_gap_between_levels_at_gamma_ev": 0.448, "failures": ["It gave no response to a field. As VASP had left it, its gap in r²SCAN is under 0.25 eV, which is too narrow for a finite field."], "structure_from_the_learned_potential": {"cubic_cell_side_angstrom": 13.629, "positions_angstrom": {"Ge": [[0.454, 5.431, 3.128], [2.049, 1.282, 1.458], [8.797, 13.165, 3.573], [10.482, 5.493, 8.297], [2.962, 11.192, 4.32], [0.79, 12.129, 3.55], [11.812, 3.132, 12.994], [4.631, 8.534, 9.946], [10.3, 12.609, 5.434], [4.572, 7.899, 7.608], [3.709, 1.059, 10.72], [1.23, 7.724, 2.355], [7.996, 6.745, 5.718], [11.749, 9.977, 10.484], [9.586, 1.343, 1.898], [6.669, 13.095, 4.924], [5.033, 4.474, 12.501], [2.397, 8.743, 4.319], [5.303, 11.675, 3.441], [3.263, 7.441, 0.943], [1.257, 2.207, 8.495], [0.478, 11.77, 1.124], [6.903, 11.874, 7.182], [6.092, 2.542, 7.35], [6.416, 6.229, 7.614], [10.4, 10.445, 12.504], [12.342, 2.401, 8.821], [10.313, 5.955, 5.941], [7.658, 9.147, 5.158], [12.061, 10.409, 0.767], [11.988, 2.211, 1.709], [3.899, 6.496, 11.204], [7.982, 3.345, 4.047], [8.564, 11.895, 13.347], [10.44, 3.94, 4.594], [12.35, 9.335, 6.521], [8.689, 11.208, 2.106], [9.035, 10.805, 6.573], [11.719, 4.542, 2.632], [6.818, 9.759, 2.843], [12.566, 11.569, 5.262], [1.473, 3.861, 1.419], [6.765, 12.577, 9.615], [4.581, 1.083, 0.595], [1.462, 3.922, 10.38], [6.114, 1.834, 4.987], [8.918, 3.856, 9.313], [5.888, 1.261, 9.581], [10.6, 9.727, 8.227]], "In": [[8.641, 5.176, 0.767], [5.55, 9.012, 0.505], [10.596, 1.05, 7.15], [4.094, 5.071, 4.535], [8.004, 7.247, 11.283], [6.036, 11.434, 12.317], [11.646, 6.9, 13.067], [9.231, 1.511, 11.005], [2.047, 7.393, 6.526], [1.431, 11.3, 8.397], [1.262, 9.577, 11.942], [1.879, 0.906, 6.096]], "S": [[5.627, 12.808, 1.503], [11.863, 1.777, 11.098], [2.177, 7.238, 12.497], [3.985, 13.244, 12.429], [9.521, 8.428, 13.029], [3.101, 12.137, 6.428], [4.242, 7.512, 3.753], [10.53, 6.341, 1.878], [2.234, 10.591, 0.432], [9.605, 0.313, 13.437], [1.843, 0.309, 9.689], [7.839, 2.947, 1.716], [12.775, 8.01, 10.985], [6.745, 6.479, 13.399], [13.483, 11.392, 10.73], [13.264, 8.413, 0.767], [0.942, 0.759, 3.598], [0.516, 8.911, 7.893], [1.53, 5.119, 5.208], [11.833, 2.433, 5.334], [7.04, 5.281, 9.685], [4.98, 4.552, 7.018], [6.818, 2.125, 11.43], [3.07, 2.922, 11.847], [8.331, 2.99, 7.228]], "Se": [[9.17, 13.016, 9.532], [13.208, 12.802, 7.249], [0.053, 4.697, 13.074], [6.847, 9.342, 10.274], [3.258, 10.483, 10.292], [2.641, 5.765, 9.315], [11.984, 7.452, 5.071], [6.996, 5.549, 3.839], [0.449, 0.224, 13.606], [9.577, 7.63, 8.95], [12.645, 4.823, 8.93], [10.78, 10.12, 2.719], [3.712, 4.968, 1.092], [5.602, 9.808, 6.388], [10.099, 4.816, 12.159], [4.047, 2.462, 4.036]]}}, "structure_relaxed_by_dft": {"cubic_cell_side_angstrom": 13.502, "positions_angstrom": {"Ge": [[0.493, 5.11, 3.356], [1.996, 1.339, 1.392], [8.638, 13.005, 3.419], [10.437, 5.595, 8.218], [2.862, 11.0, 4.237], [0.731, 11.978, 3.445], [11.738, 3.1, 12.766], [4.699, 8.502, 9.922], [10.119, 12.534, 5.3], [4.576, 7.821, 7.609], [3.693, 1.093, 10.499], [1.157, 7.379, 2.464], [7.964, 6.659, 5.611], [11.682, 9.898, 10.37], [9.45, 1.308, 1.798], [6.515, 12.911, 4.757], [5.061, 4.483, 12.388], [2.299, 8.538, 4.379], [5.187, 11.472, 3.279], [3.218, 7.244, 1.079], [1.297, 2.304, 8.22], [0.486, 11.663, 1.038], [6.805, 11.823, 7.011], [6.178, 2.431, 7.283], [6.431, 6.165, 7.554], [10.289, 10.354, 12.351], [12.252, 2.515, 8.678], [10.297, 5.88, 5.835], [7.568, 9.05, 5.097], [11.964, 10.285, 0.716], [11.838, 2.135, 1.592], [3.941, 6.519, 11.223], [7.921, 3.315, 4.019], [8.348, 11.757, 13.036], [10.427, 3.885, 4.425], [12.194, 9.344, 6.441], [8.577, 11.063, 1.939], [8.9, 10.706, 6.43], [11.706, 4.491, 2.485], [6.772, 9.578, 2.776], [12.385, 11.499, 5.123], [1.409, 3.875, 1.342], [6.858, 12.36, 9.475], [4.487, 1.158, 0.514], [1.472, 3.948, 10.179], [6.01, 1.795, 4.9], [8.972, 3.843, 9.188], [5.932, 1.186, 9.466], [10.494, 9.825, 8.153]], "In": [[8.549, 5.078, 0.874], [5.509, 8.598, 0.633], [10.461, 1.041, 7.088], [3.652, 4.939, 4.981], [7.984, 7.217, 11.146], [5.539, 11.146, 12.607], [11.605, 6.784, 12.977], [9.206, 1.556, 10.886], [2.003, 7.419, 6.727], [1.424, 11.364, 8.338], [1.284, 9.494, 11.836], [1.815, 0.927, 5.917]], "S": [[5.583, 12.79, 1.459], [11.84, 1.723, 10.91], [2.177, 7.172, 12.475], [3.84, 13.215, 12.252], [9.488, 8.307, 12.901], [3.059, 12.072, 6.282], [4.129, 7.204, 3.956], [10.442, 6.294, 1.855], [2.291, 10.518, 0.426], [9.534, 0.259, 13.241], [1.829, 0.356, 9.477], [7.66, 2.85, 1.674], [12.716, 7.939, 10.907], [6.72, 6.353, 13.262], [13.383, 11.35, 10.655], [13.184, 8.317, 0.816], [0.893, 0.725, 3.508], [0.442, 9.001, 7.888], [1.518, 5.067, 6.229], [11.712, 2.271, 5.154], [7.062, 5.242, 9.613], [5.024, 4.417, 7.15], [6.785, 2.137, 11.313], [3.04, 2.942, 11.614], [8.375, 2.984, 7.075]], "Se": [[9.28, 12.991, 9.302], [13.057, 12.791, 7.085], [0.052, 4.686, 12.746], [6.843, 9.395, 10.353], [3.262, 10.416, 10.193], [2.707, 5.852, 9.297], [11.925, 7.462, 4.981], [6.933, 5.503, 3.735], [0.392, 0.233, 13.43], [9.425, 7.702, 8.775], [12.542, 4.929, 9.004], [10.655, 10.021, 2.658], [3.725, 4.824, 1.082], [5.521, 9.729, 6.312], [9.93, 4.688, 12.085], [3.842, 2.45, 4.127]]}}, "structure_as_vasp_had_left_it": {"cubic_cell_side_angstrom": 13.508, "positions_angstrom": {"Ge": [[0.525, 5.246, 3.361], [2.053, 1.294, 1.525], [8.65, 13.032, 3.459], [10.413, 5.53, 8.201], [2.873, 11.078, 4.244], [0.709, 11.982, 3.483], [11.755, 3.139, 12.777], [4.669, 8.482, 9.878], [10.094, 12.496, 5.347], [4.528, 7.778, 7.571], [3.641, 1.125, 10.586], [1.266, 7.48, 2.433], [7.902, 6.664, 5.616], [11.723, 9.895, 10.382], [9.514, 1.338, 1.853], [6.518, 12.881, 4.786], [5.098, 4.508, 12.398], [2.344, 8.636, 4.364], [5.214, 11.466, 3.262], [3.339, 7.32, 1.071], [1.285, 2.299, 8.282], [0.498, 11.678, 1.069], [6.749, 11.783, 7.05], [6.105, 2.393, 7.307], [6.38, 6.129, 7.556], [10.379, 10.381, 12.382], [12.247, 2.454, 8.666], [10.234, 5.873, 5.831], [7.498, 9.05, 5.048], [12.002, 10.285, 0.759], [11.896, 2.206, 1.607], [3.925, 6.491, 11.169], [7.897, 3.248, 4.045], [8.48, 11.804, 13.09], [10.392, 3.865, 4.452], [12.179, 9.317, 6.471], [8.6, 11.087, 1.983], [8.844, 10.659, 6.444], [11.695, 4.528, 2.555], [6.761, 9.559, 2.691], [12.372, 11.474, 5.158], [1.538, 3.866, 1.445], [6.762, 12.391, 9.52], [4.524, 1.105, 0.592], [1.368, 3.959, 10.291], [5.959, 1.74, 4.911], [8.932, 3.806, 9.204], [5.87, 1.225, 9.54], [10.473, 9.823, 8.185]], "In": [[8.498, 5.1, 0.857], [5.487, 8.859, 0.364], [10.406, 0.991, 7.14], [3.961, 4.991, 4.722], [8.02, 7.219, 11.138], [5.797, 11.338, 12.22], [11.589, 6.784, 13.003], [9.217, 1.557, 10.924], [2.002, 7.347, 6.62], [1.413, 11.314, 8.362], [1.287, 9.472, 11.872], [1.766, 0.923, 5.984]], "S": [[5.637, 12.693, 1.397], [11.877, 1.74, 10.935], [2.217, 7.15, 12.498], [3.806, 13.227, 12.31], [9.497, 8.357, 12.924], [3.06, 12.098, 6.315], [4.232, 7.403, 3.917], [10.409, 6.306, 1.89], [2.298, 10.521, 0.451], [9.629, 0.306, 13.291], [1.806, 0.364, 9.526], [7.684, 2.828, 1.687], [12.744, 7.931, 10.932], [6.691, 6.453, 13.228], [13.421, 11.36, 10.668], [13.202, 8.301, 0.858], [0.821, 0.726, 3.575], [0.445, 8.928, 7.87], [1.57, 5.032, 5.716], [11.68, 2.258, 5.206], [7.034, 5.217, 9.603], [4.958, 4.4, 7.101], [6.766, 2.104, 11.406], [3.015, 2.987, 11.69], [8.317, 2.936, 7.104]], "Se": [[9.199, 12.936, 9.393], [13.049, 12.757, 7.131], [0.051, 4.73, 12.817], [6.867, 9.32, 10.129], [3.267, 10.41, 10.208], [2.577, 5.846, 9.278], [11.9, 7.432, 5.003], [6.869, 5.443, 3.754], [0.399, 0.266, 0.017], [9.481, 7.653, 8.807], [12.573, 4.883, 8.803], [10.685, 10.042, 2.703], [3.851, 4.868, 1.157], [5.462, 9.712, 6.294], [9.912, 4.716, 12.086], [3.817, 2.404, 4.088]]}}, "notes_on_the_results": {"why_null": "Values of refractive_index and tauc_gap_ev that aren't known to be sound are left out. Values of youngs_modulus_gpa, bulk_modulus_gpa and shear_modulus_gpa that aren't known to be sound are left out."}, "run_times": ["melt and quench on a learned NEP in LAMMPS, and an anneal on PET-MAD-S 1.6, 6 runs (98 to 102 atoms): 1,354 to 1,405 s each on 4 vCPUs (AMD EPYC).", "r²SCAN+rVV10 relaxation in our DFT code, 6 runs (98 to 102 atoms): 83 to 108 s each on 8 vCPUs (AMD EPYC).", "r²SCAN optical spectrum and HSE06 levels in our DFT code, 6 runs (98 to 102 atoms): 74 to 110 s each on 16 vCPUs (AMD EPYC)."]}